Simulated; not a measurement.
{"formula": "La5B4N9", "space_group": "Pbcm", "property": "lattice thermal conductivity", "of": {"temperature_K": 300}, "method": {"name": "the phonons' Boltzmann equation with three-phonon, four-phonon and isotope scattering, and wave-like tunnelling between branches, on forces from r²SCAN", "program": "The DFT code, phono3py 4.13 and FourPhonon 1.3, with our own scripts for the force constants", "known_error": "In our test of r²SCAN near 300 K on 44 crystals that are bonded in three dimensions, it lay typically 13% above single crystals' measured values and 50% above polycrystals', and one in ten was off by a factor of 2."}, "notes": ["The crystal is taken as perfectly ordered, and any mixing of its elements on one kind of site, as in a solid solution, would usually lower the conductivity, and greatly if their masses differ widely.", "The conductivity is a mean over directions, for the perfect lattice as it is at 0 K, whether or not that survives to this temperature.", "The force constants were fitted to the forces in 36 randomly displaced supercells, with Born charges found by perturbation theory with r²SCAN.", "The strongest bonds set the cubic forces' share, which says little of a loosely held atom.", "The carriers' medians are weighted by the heat that each mode carries, and that of the free path needn't be the product of the other two. These medians follow whichever modes still carry the heat, so more scattering can raise them.", "Branches are counted from the lowest at each wavevector.", "The phonons' mesh has 45 wavevectors, and a listed mode's share of the heat is that of all its equivalent wavevectors together. The modes nearest Γ also stand for the longer waves that the mesh misses, so their shares, and those of the lowest frequencies, depend on the mesh.", "Tunnelling between branches is in the conductivity, and is left out of the shares of the heat and of the medians.", "An element's sites are numbered in the order in which the structure lists them.", "Wavevectors q are in the reciprocal axes of the conventional cell.", "The remaining notes are on the crystal's structure and ground state.", "The gap in r²SCAN is typically 20 to 30% too narrow, by our tests."], "structure": {"cell": {"a": 9.804, "b": 12.632, "c": 7.704}, "sites": [["La", "4c", 0.0101, 0.25, 0], ["La", "4d", 0.0053, 0.0049, 0.25], ["La", "4d", 0.3602, 0.8218, 0.25], ["La", "8e", 0.3456, 0.0853, 0.0035], ["B", "4d", 0.2441, 0.2588, 0.25], ["B", "4d", 0.4336, 0.5855, 0.25], ["B", "8e", 0.2263, 0.6288, 0.094], ["N", "4d", 0.1541, 0.3533, 0.25], ["N", "4d", 0.16, 0.6758, 0.25], ["N", "4d", 0.1785, 0.1533, 0.25], ["N", "4d", 0.3916, 0.2735, 0.25], ["N", "4d", 0.4669, 0.0022, 0.25], ["N", "8e", 0.1426, 0.5865, 0.5392], ["N", "8e", 0.3758, 0.6205, 0.0832]], "relaxed_in": "r²SCAN", "starting_structure": "a calculated one from the Materials Project"}, "values": {"conductivity_W_per_m_K": 2.0, "conductivity_by_axis_W_per_m_K": {"a": 1.8, "b": 1.9, "c": 2.2}, "isotopically_pure_conductivity_W_per_m_K": 2.0, "conductivity_in_100_nm_grains_W_per_m_K": 1.6, "conductivity_by_axis_within_one_100_nm_grain_W_per_m_K": {"a": 1.5, "b": 1.5, "c": 1.8}, "frequency_below_which_heat_is_carried_in_100_nm_grains_cm-1": {"50%": 54, "90%": 184}, "percent_of_heat_by_the_lowest_three_branches_in_100_nm_grains": 53, "lattice_thermal_diffusivity_mm2_per_s": 0.94, "isochoric_heat_capacity_MJ_per_m3_K": 2.08, "heat_carriers": {"median_free_path_nm": 26, "median_speed_km_per_s": 2.8, "median_lifetime_ps": 7.1, "percent_of_heat_capacity_that_carries_half_the_heat": 0.55}, "frequency_below_which_heat_is_carried_cm-1": {"50%": 51, "90%": 145}, "percent_of_heat_by_frequency_cm-1": {"0 to 50": 42, "50 to 100": 43, "100 to 150": 6, "150 to 200": 3, "200 to 250": 2, "250 to 300": 1, "over 300": 4}, "percent_of_heat_by_branch": {"1": 22, "2": 31, "3": 7, "4": 5, "5": 2, "6": 1, "7 to 216": 33}, "modes_that_carry_the_most_heat": [{"branch": 3, "at": "q = (0, 0, 1/5)", "equivalent_wavevectors": 2, "frequency_cm-1": 52, "speed_km_per_s": 5.4, "lifetime_ps": 10, "percent_of_heat": 5.6}, {"branch": 2, "at": "q = (0, 1/3, 1/5)", "equivalent_wavevectors": 4, "frequency_cm-1": 42, "speed_km_per_s": 3.1, "lifetime_ps": 14, "percent_of_heat": 4.9}, {"branch": 2, "at": "q = (0, 1/3, 0)", "equivalent_wavevectors": 2, "frequency_cm-1": 30, "speed_km_per_s": 3.2, "lifetime_ps": 22, "percent_of_heat": 4.9}, {"branch": 14, "at": "q = (1/3, 1/3, 0)", "equivalent_wavevectors": 4, "frequency_cm-1": 85, "speed_km_per_s": 4.1, "lifetime_ps": 6.2, "percent_of_heat": 4.6}, {"branch": 2, "at": "q = (1/3, 1/3, 0)", "equivalent_wavevectors": 4, "frequency_cm-1": 48, "speed_km_per_s": 2.9, "lifetime_ps": 12, "percent_of_heat": 4.6}, {"branch": 2, "at": "q = (1/3, 0, 0)", "equivalent_wavevectors": 2, "frequency_cm-1": 38, "speed_km_per_s": 3.0, "lifetime_ps": 16, "percent_of_heat": 4.2}, {"branch": 1, "at": "q = (0, 1/3, 0)", "equivalent_wavevectors": 2, "frequency_cm-1": 26, "speed_km_per_s": 2.8, "lifetime_ps": 25, "percent_of_heat": 4.2}, {"branch": 1, "at": "q = (0, 0, 1/5)", "equivalent_wavevectors": 2, "frequency_cm-1": 26, "speed_km_per_s": 3.0, "lifetime_ps": 24, "percent_of_heat": 4.0}], "heat_capacity_weighted_anharmonic_linewidth_percent_of_frequency": 2.2, "cubic_forces_at_classical_thermal_displacements_percent_of_harmonic": 13, "four_phonon_percent_of_heat_carrying_phonons_scattering": 11, "tunnelling_percent_of_conductivity": 20}, "ground_state": {"method": "r²SCAN", "program": "dft", "energy_above_hull_meV_per_atom": 3, "magnetic_order": "none"}, "notes_on_the_results": {"notes": ["The conductivity would be 12% higher without four-phonon scattering, and unchanged in the relaxation-time approximation.", "Our own correction for the longest sound waves, which phono3py's mesh samples poorly, gives 20% of the conductivity.", "The grains' walls are taken to scatter every phonon. The conductivity in grains includes 0.40 W/(m K) of tunnelling, which was calculated again with the walls' scattering added to the modes' widths. The values by axis within one grain include tunnelling.", "Tunnelling isn't calculated again for the mean values without four-phonon scattering and with one isotope of each element, but is held at 0.39 W/(m K).", "By the fitted force constants, the lowest optical mode at Γ is 57 cm⁻¹, moving the atoms mostly along c, with 88% of its kinetic energy on La (75% on La4); and the lowest mode of the waves that double the cell, at q = (0, 1/2, 0), is 38 cm⁻¹, moving the atoms mostly along c, with 83% of its kinetic energy on La (41% on La4 and 14% on La2) and 13% on N. Under 40 cm⁻¹ the fit can be off by tens of cm⁻¹, and can hide a weak instability. A mode can be low because its atoms are heavy, so these shares needn't show which atom is held most loosely.", "A separate calculation of its harmonic spectrum, by frozen waves, found no imaginary mode at its own wavevectors."]}, "run_times": {"this_property": ["Drawing of randomly displaced supercells: 12 s on 4 vCPUs (Intel Xeon).", "r²SCAN single point, 40 runs: from 22 s (288 atoms, 1 k-point) to 5.4 min (360 atoms, 2×2×2 k-mesh) on 16 vCPUs, summing to 58 min.", "r²SCAN DFPT permittivity and Born charges with their ground state (72 atoms, 24 k-points, further k-points of its own for the field's response): 3.1 min on 16 vCPUs (Intel Xeon).", "phono3py and FourPhonon, phonon Boltzmann transport with three-phonon scattering and randomly sampled four-phonon processes, after a fit of force constants to given forces (72 atoms, 45 three-phonon q-points): 20 min on 16 vCPUs (AMD EPYC).", "Together these used 22 vCPU-hours."]}}